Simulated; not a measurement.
{"formula": "BiCuSCl2", "space_group": "Cmcm", "property": "Seebeck coefficient against doping and temperature", "of": {"carriers": "holes"}, "method": {"name": "Boltzmann equation at a constant relaxation time, on r²SCAN's bands with spin–orbit coupling", "program": "The DFT code and BoltzTraP2 26.3.1", "known_error": "In our tests on 18 doped crystals with gaps under 1 eV in r²SCAN, it missed 76 measured coefficients by 24 μV/K in the median, and nine in ten by under 100. Our checks add no k-points between the lines that a note describes, so a value can occasionally be off by several times what they show, above all where many bands cross near an edge, as in a supercell."}, "notes": ["The undoped values hang on the gap, and the coefficient above all on the assumption that electrons and holes have the same relaxation time. At 300 K they hold only for a perfect crystal, since a real one's defects can outnumber so few carriers.", "Each mass is that of one parabolic band with as many holes and the same conductivity or Seebeck coefficient. Those are of the holes alone, and count the undoped crystal's own among them.", "The values without an axis are for grains of all orientations side by side.", "While one sign of carrier conducts, the coefficient depends on how the relaxation time changes with energy, and not on its length. The second set of values has scattering in proportion to the density of states, which in doped crystals missed measurements by more, nearly always falling short, and sometimes had the wrong sign.", "Doping only moves the Fermi level in the static crystal's bands, which is crude at 10²¹ per cm³. Phonon drag and polarons are left out, and whether the crystal can be so doped or so heated isn't calculated.", "The remaining notes are on the crystal's structure and ground state.", "r²SCAN binds monovalent Cu in halides too weakly against divalent Cu and the metal, by 0.3 to 0.5 eV for each Cu atom in our tests against measurement. So it makes the real CuCl, CuBr and CuI unstable, and halides with less Cu too stable.", "The ground state's two gaps alone don't show whether spin–orbit coupling has inverted the bands.", "r²SCAN puts Cu's and Ag's filled d levels too high, so such a compound's gap is typically 1 to 2 eV too narrow, and can close.", "With spin–orbit coupling a gap in r²SCAN is usually too narrow, unless the bands are inverted, so it needn't be nearer the real one than the gap without."], "caution": "Some of these results are doubtful; see the notes after them.", "structure": {"cell": {"a": 4.04, "b": 12.805, "c": 8.482}, "sites": [["Bi", "4c", 0, 0.2971, 0.25], ["Cu", "4a", 0, 0, 0], ["S", "4c", 0, 0.9365, 0.25], ["Cl", "8f", 0, 0.3527, 0.5623]], "relaxed_in": "r²SCAN", "starting_structure": "a measured one from the Crystallography Open Database"}, "values": {"net_doping_per_cm3": [1e+18, 1e+19, 1e+20, 1e+21], "seebeck_coefficient_microvolt_per_K": {"300 K": [670, 473, 280, 113], "600 K": [-136, 301, 355, 167], "900 K": [-128, -83, 247, 194]}, "seebeck_coefficient_with_scattering_by_density_of_states_microvolt_per_K": {"300 K": [588, 394, 208, 79], "600 K": [-369, -76, 304, 150], "900 K": [-267, -257, 6, 178]}, "seebeck_coefficient_by_axis_microvolt_per_K": {"a": {"300 K": [664, 469, 273, 96], "600 K": [-392, -39, 329, 150], "900 K": [-309, -298, -5, 179]}, "b": {"300 K": [643, 446, 253, 88], "600 K": [333, 472, 329, 140], "900 K": [167, 213, 330, 176]}, "c": {"300 K": [691, 494, 301, 131], "600 K": [152, 457, 376, 183], "900 K": [142, 191, 352, 205]}}, "conductivity_over_relaxation_time_1e18_per_ohm_m_s": {"300 K": [0.015, 0.15, 1.4, 12], "600 K": [0.15, 0.17, 1.2, 11], "900 K": [1.1, 1.0, 1.3, 9.7]}, "conductivity_over_relaxation_time_by_axis_1e18_per_ohm_m_s": {"a": {"300 K": [0.01, 0.1, 0.98, 7.9], "600 K": [0.25, 0.16, 0.73, 6.3], "900 K": [1.9, 1.7, 1.1, 5.4]}, "b": {"300 K": [0.014, 0.14, 1.3, 9.1], "600 K": [0.047, 0.1, 0.86, 7.0], "900 K": [0.3, 0.32, 0.74, 5.8]}, "c": {"300 K": [0.021, 0.21, 2.1, 20], "600 K": [0.14, 0.24, 2.0, 19], "900 K": [0.96, 1.0, 2.1, 18]}}, "undoped_seebeck_coefficient_microvolt_per_K": {"300 K": -364, "600 K": -193, "900 K": -133}, "undoped_seebeck_coefficient_with_scattering_by_density_of_states_microvolt_per_K": {"300 K": -697, "600 K": -382, "900 K": -268}, "undoped_seebeck_coefficient_by_axis_microvolt_per_K": {"a": {"300 K": -703, "600 K": -411, "900 K": -310}, "b": {"300 K": 602, "600 K": 283, "900 K": 162}, "c": {"300 K": null, "600 K": 84, "900 K": 137}}, "undoped_conductivity_over_relaxation_time_1e18_per_ohm_m_s": {"300 K": 0.0007, "600 K": 0.15, "900 K": 1.1}, "undoped_conductivity_over_relaxation_time_by_axis_1e18_per_ohm_m_s": {"a": {"300 K": 0.0012, "600 K": 0.28, "900 K": 2.0}, "b": {"300 K": 0.00023, "600 K": 0.044, "900 K": 0.3}, "c": {"300 K": 0.00065, "600 K": 0.14, "900 K": 0.96}}, "undoped_carriers_of_each_sign_per_cm3": {"300 K": 1.3e+16, "600 K": 3.6e+18, "900 K": 2.9e+19}, "fermi_level_below_the_valence_band_top_eV": {"300 K": [-0.13, -0.07, -0.01, 0.08], "600 K": [-0.26, -0.2, -0.09, 0.05], "900 K": [-0.28, -0.27, -0.18, 0.01]}, "conductivity_mass_in_electron_masses": {"300 K": [1.9, 1.9, 1.9, 2.3], "600 K": [2.4, 2.4, 2.4, 2.6], "900 K": [2.7, 2.7, 2.7, 2.9]}, "seebeck_mass_in_electron_masses": {"300 K": [4.0, 4.0, 4.0, 4.2], "600 K": [3.8, 3.8, 3.8, 3.6], "900 K": [3.3, 3.3, 3.3, 3.1]}, "highest_power_factor_over_relaxation_time_1e10_W_per_m_K2_s": {"300 K": 17, "600 K": 31, "900 K": 37}, "doping_at_that_power_factor_per_cm3": {"300 K": 6e+20, "600 K": 9e+20, "900 K": 1e+21}, "seebeck_coefficient_at_that_power_factor_microvolt_per_K": {"300 K": 148, "600 K": 176, "900 K": 194}, "gap_of_these_bands_eV": 0.45}, "ground_state": {"method": "r²SCAN", "program": "dft", "energy_above_hull_meV_per_atom": 31, "magnetic_order": "none"}, "notes_on_the_results": {"notes": ["The undoped crystal's own electrons and holes change the coefficient by 10 μV/K or more up to 10¹⁹ per cm³ at 600 K and up to 10²⁰ at 900 K, and the second set's often at heavier doping and lower temperature too. Those values, of which some even have their sign reversed, hang on the gap, and on giving electrons and holes the same relaxation time. r²SCAN usually makes a gap too narrow. HSE06 gives these bands a gap of 1.26 eV.", "The bands have a gap of 0.45 eV, against a gap of 0.77 eV without spin–orbit coupling.", "Within 0.3 eV of their top, the valence bands have maxima at the zone-boundary point k = (0, 1, 0) (one valley) and at a point near k = (0.33, 0, 0) (2 valleys, 0.01 eV lower). Here k is in the reciprocal axes of the conventional cell. Valleys with a barrier of under 15 meV between them count as one. Where two bands cross, the interpolation can make the crossing look like a valley.", "The sums count the calculated bands' states within 1.2 eV of the band edges, with BoltzTraP2's limit on the Fermi function's argument (fd._FD_XMAX) set to 60. For the second set, our script finds the mean squared velocity at each energy in bins of 0.005 meV, on up to eight randomly shifted k-meshes.", "BoltzTraP2 interpolated the bands from 640 k-points that symmetry leaves distinct, and misses further points near the edges by about 1 meV. The crystal's lattice planes lie up to 8.5 Å apart, so each k-point near a band edge was put on a line of 12 across the zone, at right angles to those planes. As a check, the sums were repeated with lines of half as many, and with a Fourier series that is smoother from one line to the next, each time with other random shifts. That changes the given tables of Seebeck coefficients and conductivities by 4% or less, with a coefficient's size taken as at least 86 μV/K and at most 500. Any that it changes by over 5%, or doesn't give, is null, as is an axis's coefficient wherever its conductivity is. So is any mass or power factor that rests on one, or itself changes by over 10%, or whose best doping isn't settled.", "The highest power factor is sought among the dopings of 10¹⁷ to 10²¹ per cm³ that give the coefficient the carriers' own sign, and leave the Fermi level within 0.5 eV of the gap. At 900 K it is still rising at one of those limits."]}, "run_times": {"this_property": ["r²SCAN+SOC single point with band energies, 3 runs (10 atoms, 96 k-points): from 16 s (bands at 40 k-points) to 43 s (bands at 187 k-points) on 16 vCPUs (AMD EPYC), summing to 83 s.", "r²SCAN+SOC single point with band energies, 2 runs (10 atoms, 96 k-points): 45 s (bands at 191 k-points) and 2.5 min (bands at 190 k-points) on 16 vCPUs (Intel Xeon).", "BoltzTraP2, band interpolation and Boltzmann transport, 3 runs (10 atoms, 9 bands): from 14 s to 16 s (both of those: 640 irreducible k-points) on 4 vCPUs (AMD EPYC), summing to 45 s.", "BoltzTraP2, band interpolation and search for valleys (10 atoms, 9 bands, 265 irreducible k-points): 2 s on 4 vCPUs (Intel Xeon).", "Together these used 77 vCPU-minutes."]}}